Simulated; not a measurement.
{"formula": "Ag6Mo10O33", "space_group": "P-1", "property": "point defect", "of": {"defect": "O vacancy", "site": ["O", "2i", 0.1054, 0.6686, 0.0218]}, "method": {"name": "r²SCAN supercell at one k-point, searched from several starting structures in PBEsol, corrected for its size, and set against HSE06's band edges", "program": "VASP 6.6.1, with our DFT code for the band edges and the permittivity, and pydefect 0.10.1 for the correction", "known_error": "Seven anion vacancies' levels were 0.6 eV from measured ones on average; formation energies were 0.5 eV off for Schottky and Frenkel pairs, nearly all in halides, and a like calculation of neutral oxygen vacancies was 0.8 eV off."}, "notes": ["The remaining notes are on the crystal's structure and ground state.", "r²SCAN puts Cu's and Ag's filled d levels too high, so such a compound's gap is typically 0.8 to 1.5 eV too narrow, and can close."], "caution": "Some of these results are doubtful; see the notes after them.", "structure": {"cell": {"a": 7.527, "b": 8.18, "c": 11.269, "alpha": 83.68, "beta": 77.36, "gamma": 74.75}, "sites": [["Ag", "2i", 0.1606, 0.478, 0.2098], ["Ag", "2i", 0.347, 0.0146, 0.2474], ["Ag", "2i", 0.494, 0.4472, 0.7621], ["Mo", "2i", 0.0678, 0.7647, 0.5074], ["Mo", "2i", 0.1505, 0.2041, 0.97], ["Mo", "2i", 0.182, -0.0007, 0.6842], ["Mo", "2i", 0.2904, 0.797, 0.9836], ["Mo", "2i", 0.4348, 0.2281, 0.4922], ["O", "1a", 0, 0, 0], ["O", "2i", 0.0302, 0.0115, 0.3764], ["O", "2i", 0.0373, 0.6201, 0.6264], ["O", "2i", 0.0993, 0.1713, 0.7742], ["O", "2i", 0.1054, 0.6686, 0.0218], ["O", "2i", 0.1787, 0.2122, 0.1181], ["O", "2i", 0.1778, 0.6512, 0.3814], ["O", "2i", 0.1864, 0.1756, 0.5188], ["O", "2i", 0.215, 0.8273, 0.7879], ["O", "2i", 0.2574, 0.3539, 0.8887], ["O", "2i", 0.2937, 0.8242, 0.5303], ["O", "2i", 0.327, 0.8006, 0.1301], ["O", "2i", 0.3484, 0.0065, 0.9208], ["O", "2i", 0.3915, 0.3826, 0.5917], ["O", "2i", 0.4049, 0.3306, 0.3531], ["O", "2i", 0.4432, 0.0148, 0.6216], ["O", "2i", 0.4839, 0.6509, 0.9147]], "relaxed_in": "r²SCAN", "starting_structure": "a calculated one from the Materials Project"}, "values": {"host_band_gap_eV": 3.12, "stable_charges": [2, 1, 0], "further_charges_may_be_stable": true, "transition_levels": [{"charges": "+2/+1", "above_valence_band_eV": 2.11, "below_conduction_band_eV": 1.01, "kind": "electron localised at the defect"}, {"charges": "+1/0", "above_valence_band_eV": 2.16, "below_conduction_band_eV": 0.96}], "formation_energy_with_fermi_level_at_valence_band_top_eV": {"+2": -1.59, "+1": 0.52, "0": 2.69}, "formation_energy_with_fermi_level_in_mid_gap_eV": 1.53, "growth_for_these_energies": {"chemical_potentials_from_elements_at_0_K_eV": {"O": -1.07}, "in_equilibrium_with": ["the phases into which the crystal would decompose, in its place", "elemental Ag", "solid MoO₃ from the Materials Project", "solid Ag₄Mo₅O₁₇ (structure by analogy)"]}, "unpaired_electrons": {"+2": 0, "+1": 1, "0": 0}, "capture_of_a_carrier": {"charge_before": 1, "captures": "hole", "zero_phonon_line_eV": 2.11, "relaxation_energy_eV": 0.62, "mean_phonon_energy_meV": 65, "huang_rhys_factor": null, "classical_barrier_to_nonradiative_capture_eV": 0.9, "emission_peak_if_radiative_eV": 1.49, "emission_width_at_300_K_eV": 0.51}}, "ground_state": {"method": "r²SCAN", "program": "our DFT code", "energy_above_hull_meV_per_atom": 15, "magnetic_order": "none"}, "notes_on_the_results": {"notes": ["Charges from +2 to 0 were calculated, in a supercell of 98 atoms whose images lie 9.5 Å apart. There, at one mean-value k-point, away from Γ, VASP relaxed nine defect structures with PBEsol, and then, with r²SCAN, the best at each charge that the defect held. A relaxation stops, often at its first step in the second functional, once it is predicted to gain under 4 meV more in the first or 8 meV in the second, and that gain is counted. One that runs out of steps may have up to 50 meV left. The size correction (after Kumagai and Oba) uses a static permittivity of 12 to 30 by axis. Of three sites it is on the one that is lowest at a charge of +2, by 0.77 and 0.82 eV in PBEsol. Its other charges were started only there, and on another site its levels may differ. Of the 17 sites that O has, only three were calculated.", "Aligned by the mean electrostatic potential, HSE06's valence-band top lies 0.76 eV below r²SCAN's, and its conduction-band bottom 0.36 eV above r²SCAN's, whose gap is 2.00 eV with the supercell's settings. Unless it is said below, a deep level stays put while those edges move, so its depth changes by that edge's shift.", "At the level (+2/+1) the electron is localised on a single Mo (one with 6 O neighbours). Its energy is taken from the orbital that it fills, in the distorted cell with that orbital empty, since r²SCAN would spread it out, and moves with the conduction-band bottom from r²SCAN to HSE06.", "At a charge of +2, one O atom nearby moves 2.4 Å, into the empty site (so that the vacancy is then on that atom's site), and then has 2 Mo at 1.88 Å. At a charge of 0, its 2 nearest Mo (at first 1.91 Å away) move about 0.15 Å inwards. At a charge of +1 the defect has the localised electron. 52% of its orbital is on one Mo, with 16% in all on two more Mo nearby. The first Mo's 6 bonds to O, of 1.74 to 2.22 Å, change by between −0.02 and +0.08 Å. Farther out, two O at 3.15 to 5.00 Å move most, by 0.21 to 0.28 Å.", "By these energies the crystal can't form from O₂ at 1000 K and 1 bar (−1.10 eV for O), so, of the growths that its competing phases allow, the one that needs the least of that gas is taken, whether or not it is the best. These energies put the crystal 15 meV per atom above its competing phases of other formulas, which is within the functional's error, so it is taken as level with them, which narrows the chemical potentials' range or fixes them.", "At a charge of +1 the defect can capture a hole from the valence-band top, which frees 2.11 eV. The atoms then move, by 5.1 amu^½ Å in mass-weighted distance, and give 0.62 eV to phonons, so the emission peaks at 1.49 eV. Of that relaxation, 0.20 eV is the correction for the cell's size, mostly for the ions' polarisation beyond it. The motion and its forces are only those within the cell. By the forces that set off that motion, the phonons' mean energy is 65 meV, and so the Huang–Rhys factor is 9.5. That makes the band 0.47 eV wide at half its height in the cold, and 0.51 eV at 300 K. The two states' parabolas cross 0.90 eV up, which is the classical barrier to capture without light. Any error in HSE06's gap passes into these energies. Stiff modes rule the phonons' mean energy, and far softer ones the atoms' motion, so that Huang–Rhys factor can't be trusted. The hole is taken from its band's edge, though by this method it first traps itself in this crystal, by 0.72 eV, which would lower the zero-phonon line by as much. In our tests in GaN, this method's emission peaks were 0.15 to 0.9 eV too low.", "No run was made at a negative charge, since the search stops where PBEsol shows no level of the defect's own for more electrons, so such a state isn't ruled out.", "By this method an electron also traps itself in the perfect crystal, by 0.36 eV, so no more than the rest of its depth binds it to the defect.", "With the Fermi level less than 0.79 eV above the valence-band top its energy is below zero, so it would form until it had pushed the Fermi level back.", "The charge +1 is stable by only 0.03 eV, which is within this method's error, so it may not be stable at all. At a charge of +2 the vacancy has moved from the site that is named to a neighbouring one, which may be of another kind. Only the nearest neighbours are listed, so longer bonds may be left out. In such a compound of Mo, HSE06's gap may be too wide as well as too narrow, and the levels' depths err with it. The edges' error also passes into the formation energies of charged states, and of those with a shallow or localised carrier."]}, "run_times": {"this_property": ["Our DFT code, r²SCAN single point (49 atoms, 18 k-points): 11 s on 16 vCPUs (AMD EPYC).", "Our DFT code, HSE06 single point with band energies (49 atoms, 18 k-points, bands at 4 k-points): 8.1 min on 32 vCPUs (AMD EPYC).", "Our DFT code, r²SCAN single point with band energies (49 atoms, 32 k-points, bands at 4 k-points): 18 s on 16 vCPUs (AMD EPYC).", "Our DFT code, r²SCAN DFPT Γ-point phonons, permittivity and Born charges with their ground state (49 atoms, 32 k-points, further k-points of its own for the field's response): 8.8 min on 16 vCPUs (AMD EPYC).", "Our DFT code, r²SCAN DFPT Γ-point phonons with their ground state (49 atoms, 96 k-points): 34 min on 16 vCPUs (AMD EPYC).", "pydefect, finite-size charge corrections, 15 runs: 2 to 12 s each on 4 vCPUs, summing to 68 s.", "Its runs, timed or not, include those on the perfect crystal, and any on an element, but not those behind its hull of competing phases."]}}